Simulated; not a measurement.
{"formula": "PdAgAu2", "space_group": "P4/mmm", "property": "relaxed structure and formation energy", "method": {"name": "r²SCAN", "program": "dft", "known_error": "On alloys and other crystals with few anions or none in our tests, it missed measured formation enthalpies by 0.05 eV per atom and volumes by 1.5% on average. Its competing phases and elements may have used any of our builds. Put on one zero, their energies agreed within 0.13 meV per atom in nine of ten, but about one magnetic run in fifty ended in another state."}, "notes": ["A learned potential took the relaxation's first steps, and DFT finished it. No distortion of lower symmetry was looked for, except any that an order of spins or orbitals brings, so the crystal may be unstable against one.", "The values with spin–orbit coupling rest on a further run, with no atom moved. All the others leave it out.", "The hull is built from a list of measured and predicted phases of these elements, in the same method. Most of those were relaxed by a learned potential and then loosely by DFT, which in a few left the potential's cell as it was.", "In our tests the cohesive energies of 22 transition metals missed by 0.4 eV per atom on average, and a compound carries its elements' errors in proportion.", "The states at the Fermi level are averaged over about 0.1 eV.", "The formation energy is relative to fcc Pd (ferromagnetic in r²SCAN, unlike the real metal; the moments lower that metal by about 10 meV per Pd atom), fcc Ag and fcc Au."], "values": {"formation_energy_eV_per_atom": -0.106, "energy_above_hull_meV_per_atom": 15, "cohesive_energy_eV_per_atom": 3.56, "band_gap_eV": 0.0, "states_at_fermi_level_per_eV_per_atom": 0.36, "unenhanced_sommerfeld_coefficient_mJ_per_K2_per_mol_of_atoms": 0.85, "density_g_per_cm3": 15.09, "volume_Å3_per_atom": 16.74, "magnetic_order": "none", "formation_energy_with_spin_orbit_eV_per_atom": -0.11, "band_gap_with_spin_orbit_eV": 0.0, "states_at_fermi_level_with_spin_orbit_per_eV_per_atom": 0.36, "dimensions_of_bonding": 3, "is_polar": false, "nearest_neighbours_Å": {"Pd–Au": 2.82, "Ag–Ag": 2.9}, "neighbours": {"Pd": "8 Au at 2.82 Å and 4 Pd at 2.90 Å [cuboctahedron]", "Ag": "4 Ag at 2.90 Å and 8 Au at 2.90 Å [cuboctahedron]", "Au": "4 Pd at 2.82 Å, 4 Au at 2.90 Å and 4 Ag at 2.90 Å [cuboctahedron]"}, "shortest_distances_of_other_pairs_Å": {"Pd–Ag": 3.99}, "lowest_mixture_of_other_formulas": [{"formula": "PdAg2Au3", "space_group": "P2_1/m", "share_of_atoms": 0.5, "formation_energy_eV_per_atom": -0.105, "structure_is_from": "Alexandria"}, {"formula": "Pd2AgAu3", "space_group": "Fddd", "share_of_atoms": 0.5, "formation_energy_eV_per_atom": -0.126, "structure_is_from": "Alexandria"}], "energy_above_that_mixture_meV_per_atom": 9}, "structure": {"cell": {"a": 2.896, "c": 7.984}, "sites": [["Pd", "1a", 0, 0, 0], ["Ag", "1b", 0, 0, 0.5], ["Au", "2h", 0.5, 0.5, 0.2427]], "relaxed_in": "r²SCAN", "before_relaxation": {"source": "a calculated one from the Alexandria database", "space_group": "P4/mmm", "cell": {"a": 2.914, "c": 8.131}, "sites": [["Pd", "1a", 0, 0, 0], ["Ag", "1b", 0, 0, 0.5], ["Au", "2h", 0.5, 0.5, 0.2428]]}}, "notes_on_the_results": {"notes": ["The crystal lies 15 meV per atom above another structure of this formula, one from Alexandria in space group P4/mmm too but with its atoms arranged differently. That structure has a formation energy of −0.122 eV per atom and 16.7 Å³ per atom, and is listed with 4 atoms in its primitive cell. On its own mesh of k-points, that structure's gap is zero in r²SCAN.", "No lower state came from starting with parallel spins."]}, "run_times": {"relaxation_and_ground_state": ["The learned potential PET-MAD, first guess at the structure, which DFT may not use (4 atoms): 18 s on 4 vCPUs (Intel Xeon).", "r²SCAN single point, 4 runs (4 atoms): from 7 s (432 k-points, light settings) to 9 s (128 k-points, spin-polarised) on 4 vCPUs, summing to 31 s.", "r²SCAN relaxation (4 atoms, 588 k-points, 6 steps): 14 s on 4 vCPUs (AMD EPYC).", "r²SCAN relaxation (4 atoms, 3,072 k-points, 8 steps): 17 s on 16 vCPUs (AMD EPYC).", "r²SCAN single point with band energies (4 atoms, 726 k-points, bands at 288 k-points): 16 s on 4 vCPUs (Intel Xeon).", "r²SCAN single point with density of states (4 atoms, 2,000 k-points): 16 s on 4 vCPUs (Intel Xeon).", "r²SCAN+SOC single point with density of states (4 atoms, 2,000 k-points): 13 s on 16 vCPUs (AMD EPYC).", "Together these used 14 vCPU-minutes."]}}